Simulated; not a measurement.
{"title": "Cl* + H* → HCl(g), at neighbouring atoms of two dimers in one row (Si–Cl and Si–H) on Si(001)-2×1, with one Sb atom in the nearest like top site that isn't bonded to the site", "sort": "recombinative desorption", "process": "epitaxy on Si from the vapour, or its doping, pretreatment or contamination", "equation": "Cl* + H* → HCl(g)", "surface": "Si(001)-2×1, with one Sb atom in the nearest like top site that isn't bonded to the site: rows of dimers, eight to a cell. It is clean but for the reacting site. The site is neighbouring atoms of two dimers in one row (Si and Si), of which the first bears Cl and the second H. In the equation, * marks a group on the surface.", "series": [{"series": "recombinative desorption, as a guest atom changes (reaction: Cl* + H* → HCl(g); crystal: Si; face: (001)-2×1; cover of the other sites: none; at neighbouring atoms of two dimers in one row (Si–Cl and Si–H))", "what_changes": "a guest atom", "here": "with one Sb atom in the nearest like top site that isn't bonded to the site"}, {"series": "recombinative desorption, as the reaction changes (crystal: Si; face: (001)-2×1; cover of the other sites: none; site: neighbouring atoms of two dimers in one row; a guest atom: with one Sb atom in the nearest like top site that isn't bonded to the site)", "what_changes": "the reaction", "here": "Cl* + H* → HCl(g), at neighbouring atoms of two dimers in one row (Si–Cl and Si–H)"}, {"series": "recombinative desorption, as the site changes (reaction: Cl* + H* → HCl(g); crystal: Si; face: (001)-2×1; cover of the other sites: none; a guest atom: with one Sb atom in the nearest like top site that isn't bonded to the site)", "what_changes": "the site", "here": "at neighbouring atoms of two dimers in one row (Si–Cl and Si–H)"}, {"series": "recombinative desorption, as the cover of the other sites changes (reaction: Cl* + H* → HCl(g); crystal: Si; face: (001)-2×1; a guest atom: with one Sb atom in the nearest like top site that isn't bonded to the site; at neighbouring atoms of two dimers in one row (Si–Cl and Si–H))", "what_changes": "the cover of the other sites", "here": "none"}], "method": {"slab": "The slab has 7 atomic layers, and was built at the bulk's r²SCAN+rVV10 lattice constants. Its lowest two layers are held, as is the underside's ending of H. The top's reconstruction and cover were chosen, and weren't tested against others. For this record DFT relaxed all but the 64 held atoms of the slab's 146 (Si₁₁₁SbH₃₃Cl), in a periodic cell of 15.37 by 15.37 Å at 90° (2.36 nm²) that is 25 Å high.", "dft": "Plane-wave PAW DFT in our DFT code, with a cutoff of 510 eV (around which the plane waves fade out), the single k-point (0.25, 0.25), Gaussian smearing of 0.02 eV and a dipole correction. Each gas is one molecule in a box, at the same cutoff. Structures were converged on r²SCAN+rVV10's own forces, to 0.03 eV/Å unless a doubt says otherwise, by our optimiser, in which a learned potential only chooses the next point. Each energy is then a single point with a search for lower electronic states, magnetic ones included. The values in HSE06-D3(BJ), rev-vdW-DF2 and RPBE are such single points on r²SCAN+rVV10's structures, and not those methods' own minima or saddles. RPBE has no dispersion term, so can put a state that dispersion binds, as it does a large adsorbed molecule, far too high.", "search": "Paths were searched with the potential PET-MAD (PET-MAD-S 1.6, learned from r²SCAN without spin), with D3(BJ) added. From 1 choice of reacting atoms it relaxed 283 poses with the bonds half made, tried to climb from 1 of them to saddles, and drove the bonds from 30 other starts, and found 26 paths, repeats included. 3 of the lowest paths were then tried in DFT. A path, or another reaction altogether, may exist.", "zero_point_terms": "They are harmonic, from the vibrations of 9 atoms at and around the reacting bonds, with all the others held. Each is for r²SCAN+rVV10's own states, and needn't suit a method whose value is between others.", "warnings": "The optimiser's points go through the program's interface for dynamics, which can warn of a trajectory's energy whenever the search jumps to an unrelated structure. A real change of electronic state at a given structure shows against its single point, and is then listed as a doubt."}, "known_errors": ["This sort of step missed our check against measurements. Against 6 measured barriers to the desorption of H₂ from Si, Ge and diamond, and of HCl and HBr from Ge, with zero-point terms added and the lowest of our mechanisms for each, r²SCAN+rVV10 was off by 0.33 eV on average (15% of their mean size), and too high in 4. On the same structures the error was 0.34 eV (15%) in HSE06-D3(BJ), 0.43 eV (19%) in rev-vdW-DF2, 0.49 eV (21%) in RPBE. Of 8 differences over 0.3 eV between those cases, r²SCAN+rVV10 had the right sign in 8, and was off by 0.63 eV (39%) on average. Most of the references rest on desorption peaks with an assumed prefactor, and are uncertain by about 15%. The largest misses, on diamond, are each for one mechanism. ", "In 94 random steps of this kind, a second search with two to four times the tries found a path more than 0.1 eV lower, or one with no barrier, in 6, where barriers averaged 1.0 eV. Six slower ones hadn't ended, and neither search can find a mechanism that wasn't among its routes.", "On our structures, mostly of non-metals, VASP's single points repeated 133 of r²SCAN+rVV10's barriers to 0.008 eV on average (1% of their mean size), and 159 reaction energies to 0.012 eV (1%). A finer k-mesh moved such values by under 0.01 eV on average (under 1%), and by 0.17 eV at most.", "Energies are electronic ones, extrapolated to no smearing, with no zero-point, thermal or entropy terms and no spin–orbit coupling. They hold for this slab and coverage, and the slab's size wasn't varied for this case."], "reacting_bonds": {"where_the_product's_search_began": "the two groups join and leave", "bonds_to_form": ["Cl146–H145"], "bonds_to_break": ["Si15–H145"], "bonds_free_to_break_or_stay": ["Si11–Cl146"]}, "outcome": "No path for this step was found, so the barrier is unknown. One search ended thus: “The path has a hump, at which no saddle was found.” The product is the lowest that a separate search with the potential found, relaxed by DFT.", "values": [{"quantity": "barrier", "definition": "No path was found.", "eV": null}, {"quantity": "reaction energy", "definition": "The energy of the products apart less that of the surface before the step. It's negative where the step releases energy. The surface after is the lowest of 4 relaxed forms.", "eV": {"r²SCAN+rVV10": 2.87, "HSE06-D3(BJ)": 2.77, "rev-vdW-DF2": 2.44, "RPBE": 2.1}, "agreement": "The slab's 3 methods with dispersion agree on the sign, and span 0.43 eV, or 15% of r²SCAN+rVV10's value. RPBE, without dispersion, has the same sign as r²SCAN+rVV10.", "zero_point_term_to_add_eV": {"r²SCAN+rVV10": -0.09}}], "notes": ["HSE06-D3(BJ)'s values are less sure, since the program warned of the surface before the step and the surface after the step (dispersion reference change)."], "states": {"about": "All of these are r²SCAN+rVV10's, unless a key names another method. An atom's number is its place in the cell, and a bonded neighbour is any atom within about 1.3 times the sum of the covalent radii, which at a saddle can be a mere contact. Energies count from the surface before the step, with any arriving gas far away. Stiff vibrations are the harmonic ones above 1300 cm⁻¹, of the atoms around the reacting bonds alone. Bader's charges are left out where their basins were doubtful, and on a slab with covalent bonds between like atoms, where their signs can mislead. Löwdin's are on another scale, and are too positive by the electrons that their orbitals miss, as their mean shows. Atoms' moments are Hirshfeld's. A slab's gap and edges are those of the whole thin slab at its k-points, surface states and underside included, so they aren't the material's own. Those points omit Γ, so they can overstate even the slab's gap, and serve only to compare states. Where a molecule has no bound empty level, its LUMO is a state of its box. The dipole is the whole cell's, and is positive where its positive end is on top.", "in_order": [{"state": "the surface before the step", "is": "a minimum", "energy_eV": 0.0, "lengths_Å": {"Cl146–H145": 3.86, "Si15–H145": 1.49, "Si11–Cl146": 2.08}, "stiff_vibrations_per_cm": [2174], "bonded_neighbours_Å": {"Si11": "Cl146 2.08, Si27 2.34, Si23 2.34, Si12 2.40", "Si15": "H145 1.49, Si27 2.35, Si31 2.35, Si16 2.40", "H145": "Si15 1.49", "Cl146": "Si11 2.08"}, "loewdin_charges_e": {"Si11": 0.38, "Si15": 0.17, "H145": -0.03, "Cl146": -0.24, "mean of all atoms": 0.04}, "moments_muB": {"cell": 1.0, "Si8": 0.56, "Si16": 0.56, "Si12": -0.53}, "gap_eV": {"r²SCAN+rVV10": 0.64, "HSE06-D3(BJ)": 1.0}, "band_edges_from_the_vacuum_eV": {"r²SCAN+rVV10": {"highest_filled": -5.34, "lowest_empty": -4.7}, "HSE06-D3(BJ)": {"highest_filled": -5.5, "lowest_empty": -4.49}}, "dipole_e_Å": -0.3}, {"state": "the surface after the step", "is": "a minimum", "bonded_neighbours_Å": {"Si11": "Si27 2.31, Si12 2.32, Si23 2.32", "Si15": "Si16 2.35, Si27 2.38, Si31 2.38"}, "loewdin_charges_e": {"Si11": 0.23, "Si15": -0.12, "mean of all atoms": 0.04}, "moments_muB": {"cell": 1.0, "Si8": 0.58}, "gap_eV": {"r²SCAN+rVV10": 0.49, "HSE06-D3(BJ)": 0.82}, "band_edges_from_the_vacuum_eV": {"r²SCAN+rVV10": {"highest_filled": -5.18, "lowest_empty": -4.69}, "HSE06-D3(BJ)": {"highest_filled": -5.31, "lowest_empty": -4.49}}, "dipole_e_Å": -0.27}, {"state": "the leaving gas", "is": "a molecule of HCl", "lengths_Å": {"Cl146–H145": 1.28}, "stiff_vibrations_per_cm": [2975], "bonded_neighbours_Å": {"H145": "Cl146 1.28", "Cl146": "H145 1.28"}, "loewdin_charges_e": {"H145": 0.28, "Cl146": -0.19, "mean of all atoms": 0.05}, "homo_lumo_gap_eV": {"r²SCAN+rVV10": 7.77, "HSE06-D3(BJ)": 8.29}}]}, "structures": {"about": "Positions in Å of the reacting groups and the atoms that hold them, with the vacuum along +z. The slab is periodic in its plane, so two bonded atoms may be printed a cell apart. The minima and saddles are r²SCAN+rVV10's.", "the surface before the step": "Si11 8.37 7.71 14.93; Si12 10.77 7.69 14.92; Si15 8.36 11.54 15.00; Si16 10.76 11.52 14.96; Si23 7.78 5.77 13.75; Si27 7.77 9.64 13.76; Si31 7.80 13.49 13.80; H145 7.85 11.52 16.39; Cl146 7.60 7.70 16.86", "the surface after the step": "Si11 8.71 7.74 14.52; Si12 10.92 7.68 15.22; Si15 8.31 11.53 15.30; Si16 10.54 11.53 14.55; Si23 7.80 5.75 13.74; Si27 7.79 9.75 13.82; Si31 7.79 13.31 13.82"}, "run_times": ["relaxations with the learned potential PET-MAD and D3(BJ) (146 atoms): 75 s on 8 vCPUs (AMD EPYC).", "r²SCAN+rVV10 relaxation in our DFT code, with the learned potential PET-MAD choosing the steps, 9 runs (144 to 146 atoms): 446 to 1,278 s each on 16 vCPUs (AMD EPYC, Intel Xeon).", "r²SCAN+rVV10 single point in our DFT code, with a search for lower electronic states, 9 runs (144 to 146 atoms): 165 to 543 s each on 16 vCPUs (AMD EPYC, Intel Xeon).", "search for the step's paths with the learned potential PET-MAD and D3(BJ), 2 runs (146 atoms): 2,535 to 5,167 s each on 16 vCPUs (AMD EPYC, Intel Xeon).", "r²SCAN+rVV10 search for saddles and their ends in our DFT code, with the learned potential PET-MAD choosing the steps, 2 runs (146 atoms): 25,967 to 54,070 s each on 16 vCPUs (Intel Xeon).", "search for the lowest product with the learned potential PET-MAD and D3(BJ) (146 atoms): 207 s on 16 vCPUs (AMD EPYC).", "r²SCAN+rVV10 relaxation of a molecule in our DFT code, with the learned potential PET-MAD choosing the steps (2 atoms): 17 s on 8 vCPUs (Intel Xeon).", "r²SCAN+rVV10 single point of a molecule in our DFT code, with a search for lower electronic states (2 atoms): 18 s on 8 vCPUs (Intel Xeon).", "rev-vdW-DF2 single point of a molecule in our DFT code, with a search for lower electronic states (2 atoms): 34 s on 8 vCPUs (Intel Xeon).", "RPBE single point of a molecule in our DFT code, with a search for lower electronic states (2 atoms): 15 s on 8 vCPUs (Intel Xeon).", "HSE06-D3(BJ) single point of a molecule in our DFT code, with a search for lower electronic states (2 atoms): 30 s on 8 vCPUs (Intel Xeon).", "rev-vdW-DF2 single point in our DFT code, with a search for lower electronic states, 2 runs (144 to 146 atoms): 74 to 412 s each on 16 vCPUs (AMD EPYC, Intel Xeon).", "RPBE single point in our DFT code, with a search for lower electronic states, 2 runs (144 to 146 atoms): 143 to 184 s each on 16 vCPUs (AMD EPYC, Intel Xeon).", "HSE06-D3(BJ) single point in our DFT code, with a search for lower electronic states, 2 runs (144 to 146 atoms): 22 to 26 s each on one H100.", "r²SCAN+rVV10 force constants by finite differences in our DFT code, 2 runs (144 to 146 atoms): 2,020 to 4,279 s each on 16 vCPUs (AMD EPYC, Intel Xeon).", "r²SCAN+rVV10 force constants by finite differences in our DFT code (2 atoms): 70 s on 8 vCPUs (Intel Xeon)."]}